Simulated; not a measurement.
{"formula": "SrMoO4", "space_group": "I4_1/a", "property": "the gap in a hybrid whose exact exchange follows the crystal's screening at every distance", "method": {"name": "a range-separated dielectric-dependent hybrid, starting from the crystal as relaxed in r²SCAN", "program": "dft", "run_in": "DD-RSH-CAM with spin–orbit coupling", "in_general": "DD-RSH-CAM (Chen et al., 2018, Phys. Rev. Materials 2, 073803) has full exact exchange at short range, and at long range a share 1/ε∞, by r²SCAN. Elements beyond Ni bring spin–orbit coupling, except beside some lanthanides. Zero-point motion is omitted. On 37 semiconductors without O or Cu, at measured cells, its mean error was 0.16 eV, and plain HSE06's 0.22. Many oxides' gaps are 0.5 to 1 eV too wide. The DFT code gives the permittivity, the screening and the levels. Our own scripts fit the range, and find the band edges, taking levels between the k-mesh's points from a like hybrid of shorter range.", "caveats": ["Where a band edge is made of d levels whose shell isn't full, DD-RSH-CAM's gap can be far too wide: by 1 to 3 eV in the monoxides from MnO to NiO (Liu et al., 2020, J. Phys.: Condens. Matter 32, 015502). In our tests it is 0.7 eV too wide in TiO₂, whose shell is empty, and in LiCoO₂, whose cobalt has no moment, it is 6.5 eV where HSE06 gives 4.2."]}, "notes": ["The DFT code calculated the crystal as relaxed in r²SCAN, with no atom moved, and made its orbitals self-consistent in the dielectric-dependent hybrid DD-RSH-CAM. Here its share of exact exchange falls from 100% at short range to 28.9% at long range, and the rest is PBE's. The share is half way down when two electrons are 0.34 Å apart.", "Where a band edge is made of d levels whose shell isn't full, DD-RSH-CAM's gap can be far too wide: by 1 to 3 eV in the monoxides from MnO to NiO (Liu et al., 2020, J. Phys.: Condens. Matter 32, 015502). In our tests it is 0.7 eV too wide in TiO₂, whose shell is empty, and in LiCoO₂, whose cobalt has no moment, it is 6.5 eV where HSE06 gives 4.2."], "structure": {"origin_choice": 2, "cell": {"a": 5.411, "c": 11.987}, "sites": [["Sr", "4a", 0, 0.25, 0.125], ["Mo", "4b", 0, 0.25, 0.625], ["O", "16f", 0.138, 0.0137, 0.7065]], "relaxed_in": "r²SCAN", "starting_structure": "a measured one from the Crystallography Open Database"}, "values": {"band_gap_by_DD-RSH-CAM_in_eV": 7.01, "excess_of_the_least_direct_gap_over_the_band_gap_by_DD-RSH-CAM_in_eV": 0, "electronic_permittivity_by_r²SCAN": 3.46, "inverse_range_of_the_screening_in_Å⁻¹": 1.39}, "notes_on_the_results": {"notes": ["The share at long range is the inverse of the electronic permittivity, which by perturbation theory in r²SCAN is 3.46, the mean of the principal values 3.46, 3.46 and 3.46.", "The inverse range, μ = 1.39 Å⁻¹, is fitted to the screening, as calculated at 702 wavevectors in the random-phase approximation on r²SCAN's bands.", "Band gap in DD-RSH-CAM, with spin–orbit coupling: 7.01 eV, direct, at Γ. Without the coupling the band gap is 7.02 eV."]}, "run_times": {"this_calculation": ["r²SCAN DFPT permittivity and Born charges with their ground state (12 atoms, 75 k-points): 31 s on 16 vCPUs (AMD EPYC).", "RPA@r²SCAN dielectric matrix at one q-point with its ground state (12 atoms, 4 k-points, 732 empty bands, 150 eV screening cutoff): 12 s on 16 vCPUs (Intel Xeon).", "DD-RSH-CAM single point (12 atoms, 32 k-points): 12 s on 16 vCPUs (AMD EPYC).", "DD-RSH-CAM's screened stand-in single point with band energies (12 atoms, 32 k-points, bands at 3 k-points): 38 s on 16 vCPUs (AMD EPYC).", "r²SCAN+SOC single point with band energies (12 atoms, 32 k-points, with a search for the band edges over many further k-points): 52 s on 16 vCPUs (AMD EPYC).", "DD-RSH-CAM+SOC single point (12 atoms, 32 k-points): 2.7 min on 16 vCPUs (Intel Xeon).", "Together these used 82 vCPU-minutes."]}}